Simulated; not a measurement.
{"formula": "KAlH4P4O14", "space_group": "P-1", "property": "Seebeck coefficient against doping and temperature", "of": {"carriers": "electrons"}, "method": {"name": "Boltzmann equation at a constant relaxation time, on HSE06's bands with spin–orbit coupling, as our own script fitted them to its levels and r²SCAN's", "program": "The DFT code and BoltzTraP2 26.3.1", "known_error": "In our only tests with gaps over 1 eV in r²SCAN, on three oxides and TiCoSb, whose gaps reach 2.2 eV, it fell short of all 14 measured coefficients, typically by a third."}, "notes": ["BoltzTraP2 interpolated the bands from 382 k-points that symmetry leaves distinct, and misses further points near the edges by about 1 meV.", "Each mass is that of one parabolic band with as many electrons and the same conductivity or Seebeck coefficient.", "The values without an axis are for grains of all orientations side by side. In so low a symmetry the axes are the conductivity's principal ones, which are found anew at each doping and temperature.", "While one sign of carrier conducts, the coefficient depends on how the relaxation time changes with energy, and not on its length. The second set of values has scattering in proportion to the density of states, which in doped crystals missed measurements by more, nearly always falling short, and sometimes had the wrong sign.", "The highest power factor is sought among the dopings of 10¹⁷ to 10²¹ per cm³ that give the coefficient the carriers' own sign, and leave the Fermi level within 0.5 eV of the gap.", "Doping only moves the Fermi level in the static crystal's bands, which is crude at 10²¹ per cm³. Phonon drag and polarons are left out, and whether the crystal can be so doped or so heated isn't calculated.", "The remaining notes are on the crystal's structure and ground state.", "The gap in r²SCAN+rVV10 is typically 20 to 30% too narrow, by our tests."], "caution": "Some of these results are doubtful; see the notes after them.", "values": {"net_doping_per_cm3": [1e+18, 1e+19, 1e+20, 1e+21], "seebeck_coefficient_microvolt_per_K": {"300 K": [-409, -218, -71, null], "600 K": [-499, -303, -128, null], "900 K": [-552, -355, -170, null]}, "seebeck_coefficient_with_scattering_by_density_of_states_microvolt_per_K": {"300 K": [-360, -175, -47, null], "600 K": [-451, -257, -92, null], "900 K": [-504, -308, -129, null]}, "seebeck_coefficient_by_axis_microvolt_per_K": {"best conducting": {"300 K": [-409, -218, -71, null], "600 K": [-499, -303, -128, null], "900 K": [-552, -355, -170, null]}, "second": {"300 K": [-409, -218, -71, null], "600 K": [-499, -303, -128, null], "900 K": [-552, -355, -170, null]}, "third": {"300 K": [-409, -218, -71, null], "600 K": [-499, -303, -128, null], "900 K": [-553, -356, -171, null]}}, "conductivity_over_relaxation_time_1e18_per_ohm_m_s": {"300 K": [0.054, 0.54, 5.2, null], "600 K": [0.053, 0.52, 5.1, null], "900 K": [0.052, 0.51, 5.1, null]}, "conductivity_over_relaxation_time_by_axis_1e18_per_ohm_m_s": {"best conducting": {"300 K": [0.057, 0.57, 5.5, null], "600 K": [0.056, 0.56, 5.4, null], "900 K": [0.055, 0.54, 5.3, null]}, "second": {"300 K": [0.053, 0.53, 5.2, null], "600 K": [0.052, 0.52, 5.1, null], "900 K": [0.051, 0.51, 5.0, null]}, "third": {"300 K": [0.051, 0.51, 4.9, null], "600 K": [0.05, 0.5, 4.8, null], "900 K": [0.049, 0.49, 4.8, null]}}, "fermi_level_above_the_conduction_band_bottom_eV": {"300 K": [-0.06, 0.01, 0.15, null], "600 K": [-0.17, -0.04, 0.13, null], "900 K": [-0.3, -0.12, 0.1, null]}, "conductivity_mass_in_electron_masses": {"300 K": [0.52, 0.53, 0.54, null], "600 K": [0.54, 0.54, 0.55, null], "900 K": [0.55, 0.55, 0.56, null]}, "seebeck_mass_in_electron_masses": {"300 K": [0.52, 0.52, 0.52, null], "600 K": [0.52, 0.52, 0.53, null], "900 K": [0.53, 0.53, 0.53, null]}, "highest_power_factor_over_relaxation_time_1e10_W_per_m_K2_s": {"300 K": 3.0, "600 K": 8.4, "900 K": 15}, "doping_at_that_power_factor_per_cm3": {"300 K": 3e+19, "600 K": 1e+20, "900 K": 2e+20}, "seebeck_coefficient_at_that_power_factor_microvolt_per_K": {"300 K": -129, "600 K": -130, "900 K": -131}, "gap_of_these_bands_eV": 7.82}, "structure": {"cell": {"a": 4.849, "b": 7.377, "c": 7.648, "alpha": 82.54, "beta": 84.25, "gamma": 74.63}, "sites": [["K", "1a", 0, 0, 0], ["Al", "1c", 0, 0.5, 0], ["H", "2i", 0.1224, 0.7878, 0.4156], ["H", "2i", 0.3093, 0.9965, 0.616], ["P", "2i", 0.3156, 0.2368, 0.3175], ["P", "2i", 0.4214, 0.6085, 0.2294], ["O", "2i", 0.1667, 0.2779, 0.1478], ["O", "2i", 0.1638, 0.1614, 0.4794], ["O", "2i", 0.2483, 0.629, 0.0709], ["O", "2i", 0.2644, 0.4111, 0.8129], ["O", "2i", 0.3054, 0.7807, 0.3364], ["O", "2i", 0.3696, 0.4319, 0.3606], ["O", "2i", 0.3817, 0.8982, 0.7174]], "relaxed_in": "r²SCAN+rVV10", "starting_structure": "a calculated one from the Materials Project"}, "ground_state": {"method": "r²SCAN+rVV10", "program": "dft", "energy_above_hull_meV_per_atom": 0, "magnetic_order": "none"}, "notes_on_the_results": {"notes": ["The bands are r²SCAN's, corrected by a fit to HSE06's own levels at 40 k-points. Near the edges the fit misses a point that is left out of it by about 1 meV, on average.", "The bands have a gap of 7.82 eV, against a gap of 6.64 eV in r²SCAN with spin–orbit coupling.", "Within 0.3 eV of their bottom, the conduction bands have minima at Γ (one valley).", "A null Seebeck coefficient at one doping is where the Fermi level would lie over 0.5 eV beyond the gap, which wasn't calculated."]}, "run_times": {"this_property": ["r²SCAN single point (24 atoms, 40 k-points): 15 s on 4 vCPUs (AMD EPYC).", "r²SCAN single point (24 atoms, 168 k-points): 13 s on 16 vCPUs (AMD EPYC).", "r²SCAN single point with band energies, 3 runs (24 atoms, 40 k-points): from 6 s (bands at 15 k-points) to 11 s (bands at 155 k-points) on 16 vCPUs (AMD EPYC), summing to 27 s.", "r²SCAN+SOC single point with band energies, 7 runs (24 atoms, 40 k-points): from 17 s (bands at 10 k-points) to 56 s (bands at 102 k-points) on 16 vCPUs (AMD EPYC), summing to 4.3 min.", "Gaussian-process model of a hybrid's correction to the bands, 3 runs: 3 to 4 s each on 4 vCPUs, summing to 10 s.", "HSE06+SOC single point with band energies, 2 runs (24 atoms, 18 k-points, light settings): 1.9 min (bands at 12 k-points) and 2.2 min (bands at 18 k-points) on 16 vCPUs (AMD EPYC).", "BoltzTraP2, band interpolation and Boltzmann transport (24 atoms, 11 bands, 382 irreducible k-points): 9 s on 4 vCPUs (AMD EPYC).", "BoltzTraP2, band interpolation and search for valleys (24 atoms, 11 bands, 382 irreducible k-points): 5 s on 4 vCPUs (AMD EPYC).", "Together these used 2.5 vCPU-hours."]}}